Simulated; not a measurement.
{"property": "binding energies and charge levels of a defect pair", "host": "monoclinic HfO₂", "formula": "HfO2", "space_group": "P2_1/c", "defect": "La on a site of Hf next to Lu on a site of Hf", "symbol": "La_Hf–Lu_Hf", "method": "The defects' values and the gaps are calculated by DFT, and not measured. The main ones are the hybrid HSE06's, with PBE0's and r²SCAN's beside them where those were obtained. The program is the DFT code, a plane-wave PAW code, at 420 eV, with one mean-value k-point in each supercell. In every functional the cell is held at r²SCAN's lattice, and the host's sites and the distances between them are r²SCAN's. At each charge r²SCAN relaxed many starts in the small cell (sites, bonds made or broken, spins and random moves), and the best of those in the main cell. HSE06 then relaxed the best few at the charges that might be stable, with further starts where a carrier might settle on one atom. PBE0, whose gap is wider, relaxed HSE06's lowest states again. Charged cells have Kumagai and Oba's correction (Phys. Rev. B 89, 195205), by our own code, with the static permittivity. Band edges are the perfect crystal's in the same functional, a hybrid's from a coarse mesh plus r²SCAN's change to a fine one, and they aren't shifted to the measured gap. As a check of the size, r²SCAN's lowest structures were relaxed again in the large cell. There is no spin–orbit coupling, dispersion term or vibrational energy. Each run's spin is collinear and fixed. Open shells with no net spin were tried only on dangling bonds in a covalent crystal, or where some moments had turned over by themselves. Holes on separate anions were mostly tried only with parallel spins, so their net spin is undecided.", "known_error": "Against 60 measured levels of pairs, most of them in Si and none a deep one in an oxide, this method's HSE06 missed by 0.09 eV on average and by at most 0.42, so close levels or spins may be in the wrong order, and 14 of the 60 came out metastable or at or beyond a band's edge. Against 18 measured binding energies HSE06 missed by 0.21 eV on average and by at most 0.74, nearly always binding too strongly. Other functionals' values weren't checked against measurements. Levels in wide-gap oxides and nitrides are probably less sure, since they move with the share of exact exchange. The large cell moved about 95% of r²SCAN's levels and bindings by 0.09 eV or less, though it tends to move a layered host's further. Searching 61 defects again, with three times the random moves, found a lower state in HSE06 for 5 of them, by 0.2 to 0.5 eV, and at 7 of 183 stable charges.", "definitions": "The two parts are nearest neighbours of their kinds of site, and an interstitial lies beside its partner or on an atom beside it. A binding energy is the separate parts' energy less the pair's, so it's positive where they attract. At a fixed charge the parts share it in the cheapest way that their counted states allow, which may leave a hole (h⁺) or an electron (e⁻) to the crystal. At a given Fermi level each has its own stable charge, and electrons come and go at that level. A neutral defect is the lowest of its neutral state and its charged ones with their carriers given to the crystal, at the band's edge or self-trapped. Each charge has the lowest sites, shape and spin that were found for it, so a level may join states on unlike sites. Levels are thermodynamic. Stable charges, structures and unlabelled values are HSE06's. A level at or just beyond an edge is of a localised state, and may lie inside the real gap, above all where HSE06's is too narrow. Another functional's values are for the same charges, from its own valence band, and may lie outside its own gap. They're left out where no such state was obtained in it, or its lowest isn't counted. A state isn't counted if a carrier has over 30% of its weight spread on the far half of the atoms, so shallow, hydrogen-like levels are missing, and such a donor or acceptor shows as charged across the gap. Nor is one in which the host breaks down at an extreme charge, by joining its anions with more holes than the parts bring or by further atoms leaving their sites, though most that have a milder charge's shape do count, as do most pairs with v_O at +2. Such states weren't searched in full. A state's energy is its cell's less the perfect cell's, with its electrons exchanged at the valence band's top and no reservoir for its atoms. Its nearest atoms are in Å from its middle. An atom's moment is the spin in its share of the cell, which can be a neighbour's dangling bond's. A small v is a vacancy.", "notes_with_values_in_HSE06_unless_they_name_another_method": ["Some of these results are doubtful; see the notes after them."], "band_gap_eV": {"HSE06": 5.69, "PBE0": 6.45, "r2SCAN": 4.59}, "binding_energies": {"at_fixed_charge": [{"reaction": "La_Hf(+1) + Lu_Hf(+1) → La_Hf–Lu_Hf(+2)", "binding_eV": {"HSE06": 1.18, "PBE0": 1.18}}, {"reaction": "La_Hf(+1) + Lu_Hf(0) → La_Hf–Lu_Hf(+1)", "doubt": "Undecided, since in HSE06 it would move by -0.5 eV with the rearranged states that aren't counted.", "binding_eV": {"HSE06": 1.2}}, {"reaction": "La_Hf(0) + Lu_Hf(0) → La_Hf–Lu_Hf(0)", "doubt": "Undecided, since in HSE06 it would move by -0.4 eV with the rearranged states that aren't counted.", "binding_eV": {"HSE06": 0.96, "PBE0": 0.96}}, {"reaction": "La_Hf(-1) + Lu_Hf(-1) → La_Hf–Lu_Hf(-2)", "binding_eV": {"HSE06": -0.15, "PBE0": -0.16, "r2SCAN": -0.15, "r2SCAN_in_the_large_cell": -0.14}}], "by_fermi_level_in_HSE06": [{"fermi_level": "the host's own trapped hole's", "reaction": "La_Hf(+2) + Lu_Hf(+1) + e⁻ → La_Hf–Lu_Hf(+2)", "doubt": "Undecided, since in HSE06 it would move by -1.0 eV with the rearranged states that aren't counted.", "binding_eV": {"HSE06": 1.07}}, {"fermi_level": "mid-gap", "reaction": "La_Hf(-1) + Lu_Hf(-1) → La_Hf–Lu_Hf(-2)", "binding_eV": {"HSE06": -0.15}}, {"fermi_level": "the conduction band's bottom", "reaction": "La_Hf(-1) + Lu_Hf(-1) → La_Hf–Lu_Hf(-2)", "binding_eV": {"HSE06": -0.15}}], "between_neutral_defects_in_HSE06": {"binding_eV": {"HSE06": 0.96}, "with_their_carriers_in_the_crystal": []}, "further_apart_in_r2SCAN": {"charge": -2, "about": "Some pairings beyond nearest neighbours, on the nearest pair's kinds of site, each relaxed once at its spin, with no search. A negative energy means that it's bound more strongly.", "pairings": [{"sites_apart_Å": 4.54, "energy_above_the_nearest_pair_eV": {"r2SCAN": -0.04}}]}}, "stable_charges_in_HSE06": [2, 1, 0, -2], "charge_transition_levels": [{"transition": "(+2/+1)", "above_valence_band_eV": {"HSE06": 0.21}, "below_conduction_band_in_HSE06_eV": 5.48}, {"transition": "(+1/0)", "above_valence_band_eV": {"HSE06": 0.59}, "below_conduction_band_in_HSE06_eV": 5.09}, {"transition": "(0/-2)", "above_valence_band_eV": {"HSE06": 1.17, "PBE0": 1.55, "r2SCAN": 0.35, "r2SCAN_in_the_large_cell": 0.34}, "below_conduction_band_in_HSE06_eV": 4.52}], "levels_of_metastable_charges_between": [{"transition": "(0/-1)", "above_valence_band_eV": {"HSE06": 1.27, "r2SCAN": 0.21}, "below_conduction_band_in_HSE06_eV": 4.42}, {"transition": "(-1/-2)", "above_valence_band_eV": {"HSE06": 1.07, "r2SCAN": 0.48}, "below_conduction_band_in_HSE06_eV": 4.62}], "parts_alone": {"La_Hf": {"stable_charges_in_HSE06": [2, 1, 0, -1], "charge_transition_levels": [{"transition": "(+2/+1)", "above_valence_band_eV": {"HSE06": 0.21, "PBE0": 0.59}, "below_conduction_band_in_HSE06_eV": 5.48}, {"transition": "(+1/0)", "above_valence_band_eV": {"HSE06": 0.35, "PBE0": 0.73}, "below_conduction_band_in_HSE06_eV": 5.34}, {"transition": "(0/-1)", "above_valence_band_eV": {"HSE06": 0.74, "PBE0": 1.12, "r2SCAN": 0.15, "r2SCAN_in_the_large_cell": 0.17}, "below_conduction_band_in_HSE06_eV": 4.95}]}, "Lu_Hf": {"stable_charges_in_HSE06": [1, 0, -1], "charge_transition_levels": [{"transition": "(+1/0)", "above_valence_band_eV": {"HSE06": 0.24, "PBE0": 0.62}, "below_conduction_band_in_HSE06_eV": 5.45}, {"transition": "(0/-1)", "above_valence_band_eV": {"HSE06": 0.49, "PBE0": 0.87}, "below_conduction_band_in_HSE06_eV": 5.2}]}}, "states": [{"method": "HSE06", "charge": 2, "stable_for_fermi_levels_eV": [0.0, 0.21], "net_spin_μB": 2, "structure": "One La lies on a 7-fold site of Hf, with 7 O at 2.24 to 2.52 Å. One Lu lies on a 7-fold site of Hf, with 7 O at 2.11 to 2.34 Å. Those two atoms are 3.51 Å apart. Of the host's other atoms, these have drawn together: O–O from 2.79 to 1.45 Å. Of the host's other atoms, these have drawn apart: Hf–O from 2.14 to 3.21 Å. Its largest moments, in μB, are 0.58 on O, 0.52 on O, 0.42 on O and 0.37 on O.", "energy_eV": {"HSE06": 10462.488}, "of_which_Kumagai_Oba_correction_eV": 0.244, "nearest_atoms": ["La 1.12 1.34 0.19", "Lu -1.12 -1.34 -0.19", "O -2.98 -2.25 -0.55", "O -0.41 -2.72 1.28", "O -2.30 0.49 -0.48", "O 0.02 -2.75 -1.43", "O 0.28 -0.11 -1.42", "O 2.27 3.14 -0.49", "O -0.28 -0.14 1.52", "O -2.25 -0.07 -1.81", "O 3.24 0.40 0.62", "O -0.56 2.67 1.31", "O -0.10 2.61 -1.47", "O 1.84 2.16 2.47", "O 5.12 -0.02 1.45", "O 1.50 2.88 4.63"], "next_state_found": {"method": "HSE06", "higher_by_eV": {"HSE06": 0.63}, "net_spin_μB": 2, "structure": "One La lies on a 7-fold site of Hf, with 8 O at 2.30 to 3.25 Å. One Lu lies on a 7-fold site of Hf, with 7 O at 2.12 to 2.27 Å. Those two atoms are 3.54 Å apart. Of the host's other atoms, these have drawn together: O–O from 2.53 to 1.46 Å and O–Hf from 3.57 to 2.89 Å. Its largest moments, in μB, are 0.83 on O, 0.58 on O and 0.35 on O."}}, {"method": "HSE06", "charge": 1, "stable_for_fermi_levels_eV": [0.21, 0.59], "net_spin_μB": 1, "structure": "One La lies on a 7-fold site of Hf, with 7 O at 2.25 to 2.45 Å. One Lu lies on a 7-fold site of Hf, with 7 O at 2.10 to 2.35 Å. Those two atoms are 3.51 Å apart. Of the host's other atoms, these have drawn together: O–O from 2.79 to 1.45 Å. Of the host's other atoms, these have drawn apart: Hf–O from 2.14 to 3.21 Å. Its largest moments, in μB, are 0.52 on O and 0.42 on O.", "energy_eV": {"HSE06": 10462.697}, "of_which_Kumagai_Oba_correction_eV": 0.046, "nearest_atoms": ["La 1.13 1.34 0.18", "Lu -1.13 -1.34 -0.18", "O -3.02 -2.21 -0.51", "O -0.41 -2.72 1.30", "O -2.29 0.50 -0.48", "O 0.01 -2.76 -1.41", "O 0.26 -0.13 -1.44", "O -0.28 -0.15 1.53", "O 2.29 3.14 -0.51", "O -2.25 -0.07 -1.81", "O 3.26 0.40 0.59", "O 1.87 2.15 2.29", "O -0.10 2.62 -1.48", "O -0.58 2.64 1.31", "O 5.11 -0.02 1.46"], "next_state_found": {"method": "HSE06", "higher_by_eV": {"HSE06": 0.14}, "net_spin_μB": 1, "structure": "One La lies on a 7-fold site of Hf, with 7 O at 2.23 to 2.54 Å. One Lu lies on a 7-fold site of Hf, with 7 O at 2.10 to 2.35 Å. Those two atoms are 3.48 Å apart. Of the host's other atoms, these have drawn together: O–O from 2.79 to 1.45 Å. Of the host's other atoms, these have drawn apart: Hf–O from 2.14 to 3.22 Å. Its largest moments, in μB, are 0.55 on O and 0.41 on O."}}, {"method": "HSE06", "charge": 0, "stable_for_fermi_levels_eV": [0.59, 1.17], "net_spin_μB": 0, "structure": "One O lies between the sites, with 1 O at 1.45 Å, 1 Hf at 2.19 Å and 1 Lu at 2.20 Å. One La lies on a 7-fold site of Hf, with 7 O at 2.24 to 2.45 Å. One Lu lies on a 7-fold site of Hf, with 7 O at 2.10 to 2.36 Å. A 3-fold site of O is empty, 1.01 Å from the O, 3.52 Å from the La and 2.22 Å from the Lu.", "energy_eV": {"HSE06": 10463.289}, "of_which_Kumagai_Oba_correction_eV": 0, "nearest_atoms": ["O -1.13 0.27 -0.50", "La 2.23 1.13 0.18", "Lu 0.04 -1.57 -0.19", "O -1.09 -0.31 -1.83", "O -1.85 -2.43 -0.51", "O 0.76 -2.95 1.29", "Hf -2.96 1.28 0.13", "O 1.18 -3.00 -1.41", "O 1.42 -0.37 -1.46", "O 4.20 0.14 0.58", "O 0.85 -0.38 1.53", "O 3.44 2.93 -0.52", "Hf -0.36 0.90 2.58", "O -2.11 1.77 1.99", "O 3.04 1.93 2.29", "O 0.53 2.43 1.33", "O 1.04 2.41 -1.51", "O -3.64 -0.22 -1.19", "O -1.76 2.84 -0.46", "O -1.57 -0.67 3.09", "Hf 0.49 0.90 -2.87", "O -3.93 -0.30 1.40"], "next_state_found": {"method": "HSE06", "higher_by_eV": {"HSE06": 0.16}, "net_spin_μB": 0, "structure": "One La lies on a 7-fold site of Hf, with 8 O at 2.21 to 3.25 Å. One Lu lies 0.35 Å from a 7-fold site of Hf, with 7 O at 2.08 to 2.53 Å. Those two atoms are 3.87 Å apart. Of the host's other atoms, these have drawn together: O–O from 2.53 to 1.47 Å and O–Hf from 3.57 to 2.84 Å."}}, {"method": "HSE06", "charge": -1, "stable_for_fermi_levels_eV": null, "net_spin_μB": 1, "structure": "One La lies on a 7-fold site of Hf, with 7 O at 2.24 to 2.44 Å. One Lu lies on a 7-fold site of Hf, with 7 O at 2.12 to 2.47 Å. Those two atoms are 3.89 Å apart. Its largest moments, in μB, are 0.54 on O and 0.39 on O.", "energy_eV": {"HSE06": 10464.559}, "of_which_Kumagai_Oba_correction_eV": 0.11}, {"method": "HSE06", "charge": -2, "stable_for_fermi_levels_eV": [1.17, 5.69], "net_spin_μB": 0, "structure": "One Lu lies on a 7-fold site of Hf, with 7 O at 2.11 to 2.33 Å. One La lies on a 7-fold site of Hf, with 7 O at 2.25 to 2.44 Å. Those two atoms are 3.45 Å apart.", "energy_eV": {"HSE06": 10465.626}, "of_which_Kumagai_Oba_correction_eV": 0.421, "nearest_atoms": ["Lu -1.14 1.28 -0.20", "La 1.14 -1.28 0.20", "O -2.94 2.33 -0.50", "O -2.27 -0.40 0.55", "O 0.40 0.21 -1.40", "O -0.39 2.80 1.27", "O 3.11 -0.28 0.59", "O 2.33 -3.08 -0.52", "O -1.96 0.51 -2.17", "O -0.06 0.27 1.58", "O 0.06 2.86 -1.42", "O 1.95 -2.06 2.32", "O -0.55 -2.59 1.34", "O -0.09 -2.51 -1.51"], "next_state_found": {"method": "HSE06", "higher_by_eV": {"HSE06": 0.06}, "net_spin_μB": 0, "structure": "One Lu lies on a 7-fold site of Hf, with 7 O at 2.14 to 2.37 Å. One La lies on a 7-fold site of Hf, with 7 O at 2.24 to 2.43 Å. Those two atoms are 4.00 Å apart."}}], "search": {"charges_tried": [-4, -3, -2, -1, 0, 1, 2], "r2SCAN_relaxations_in_the_small_cell": 417, "r2SCAN_relaxations_in_the_main_cell": 47, "HSE06_relaxations": 47}, "host_crystal": {"lattice": "relaxed in r²SCAN", "primitive_cell_Å": ["5.1140 0.0000 -0.0063", "0.0000 5.1815 0.0000", "-0.8642 0.0000 5.2243"], "atoms_Å": ["Hf 0.8923 0.2168 1.5230", "Hf 3.3574 4.9648 3.6950", "Hf 3.7896 2.8075 1.0828", "Hf 0.4602 2.3740 4.1351", "O -0.1845 3.8465 2.7241", "O 4.4343 1.3350 2.4938", "O 4.0022 1.2557 5.1060", "O 0.2476 3.9258 0.1120", "O 1.6318 0.8613 3.4243", "O 2.6180 4.3202 1.7937", "O 2.1859 3.4521 4.4058", "O 2.0639 1.7294 0.8121"], "static_permittivity_in_r2SCAN_xx_yy_zz": [19.8, 18.3, 15.0], "supercells": {"small": {"atoms": 96, "nearest_image_Å": 10.6}, "main": {"atoms": 144, "nearest_image_Å": 12.4, "matrix": [[-1, 2, -1], [1, 2, 1], [2, -1, -1]], "k_point": [0.23, -0.23, -0.208]}, "large": {"atoms": 288, "nearest_image_Å": 15.9}}}, "notes_on_the_results": {"notes_with_values_in_HSE06_unless_they_name_another_method": ["La_Hf–Lu_Hf(+2) has more bonds between the host's anions than at -2, so its further holes may be held by the rearranged host as much as by the defect.", "La_Hf–Lu_Hf(+1) has more bonds between the host's anions than at -2, so its further holes may be held by the rearranged host as much as by the defect.", "La_Hf–Lu_Hf(0) has more of the host's atoms off their sites than at -2, so its further carriers may be held by the rearranged host as much as by the defect.", "La_Hf–Lu_Hf(+2) has a state in which atoms of the host have joined or left their sites to take the further holes, which isn't counted. It would lie under the less positive charges for a Fermi level below 0.51 eV. The state that is given lies 0.30 eV above it.", "La_Hf(+1) has a state in which atoms of the host have joined or left their sites to take the further holes, which isn't counted. It would lie under the less positive charges for a Fermi level below 0.79 eV. The state that is given lies 0.49 eV above it.", "La_Hf(+2) has a state in which atoms of the host have joined or left their sites to take the further holes, which isn't counted. It would lie under the less positive charges for a Fermi level below 0.55 eV. The state that is given lies 0.54 eV above it.", "Lu_Hf(+2) has a state in which atoms of the host have joined or left their sites to take the further holes, which isn't counted. It would lie under the less positive charges for a Fermi level below 0.54 eV.", "In HSE06 the host traps a hole by itself, 0.10 eV from the band's edge, so a further one that a defect holds no more than 0.05 eV deeper isn't counted."]}, "run_times": ["search of many r²SCAN relaxations, four at a time, in the small cell, 9 runs (96 atoms): 1,731 to 3,484 s each on 16 vCPUs (AMD EPYC).", "r²SCAN relaxation, in the main cell, 49 runs: 71 to 625 s each on 8 vCPUs (AMD EPYC, Intel Xeon).", "HSE06 band edges, in the primitive cell (12 atoms): 17 s on 32 vCPUs (AMD EPYC).", "r²SCAN band edges, in the primitive cell, 2 runs (12 atoms): 8 to 42 s each on 32 vCPUs (AMD EPYC).", "HSE06 relaxation, in the main cell, 48 runs: 7 to 49 s each on one H100.", "r²SCAN relaxation, in the large cell: 94 s on 32 vCPUs (AMD EPYC).", "r²SCAN relaxation, in the large cell, 4 runs: 7 to 19 s each on one H100.", "PBE0 relaxation, in the main cell, 5 runs: 7 to 18 s each on one H100.", "PBE0 band edges, in the primitive cell (12 atoms): 15 s on 32 vCPUs (AMD EPYC)."]}